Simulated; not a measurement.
{"formula": "Ca4InGeN2", "space_group": "Amm2", "property": "optical response and colour of a metal", "method": {"name": "r²SCAN", "program": "dft", "known_error": "In our tests on 21 metals, its reflectance near 633 nm missed the measured one by 4 percentage points in the median, but by 19 to 28 in copper, TiN and AuAl₂, and in an earlier test by 38 in VN."}, "notes": ["The spectrum is that of independent particles, without local fields or spin–orbit coupling. The free electrons' damping isn't calculated, but taken as 0.1 eV. The transitions between bands are smeared by 0.1 eV, and their lifetimes, which would smooth peaks and dips, are left out.", "A reflectance is a flat surface's at normal incidence, and the colour is that of its mirror reflection in daylight. They and ε are means over polarisations. The film is free-standing and has that mean ε, and the sunlight is AM1.5G. The sphere is far smaller than the wavelength, and a value for a range is a mean over photon energy. The dip is the lowest clear local minimum from 390 to 750 nm, and its place is only rough.", "The lowest plasmon is taken as the first energy at which ε₁ rises through zero with an ε₂ under 2, or under 5 if that zero is sharp. The strongest peak of energy loss can lie far higher. Over 8 eV ε₁ often grazes zero, so the plasmon can be many eV wide, and another zero could have counted. Its energy hasn't been tested against measurement."], "values": {"unscreened_plasma_energy_of_free_electrons_eV": 2.99, "least_unscreened_plasma_energy_over_polarisations_eV": 0.36, "polarisation_of_plasmon_and_onset": "along b", "lowest_plasmon_eV": 11.1, "interband_onset_eV": null, "reflectance_percent": {"450 nm": 37, "550 nm": 45, "633 nm": 46, "650 nm": 48}, "permittivity_at_633_nm": {"ε1": 4.4, "ε2": 6.9}, "dip_in_reflectance": {"wavelength_nm": 480, "reflectance_percent": 36}, "interband_ε2": {"0.5 eV": 34, "0.75 eV": 15, "1 eV": 9.8, "1.25 eV": 7.9, "1.5 eV": 7.1, "2 eV": 6.6, "3 eV": 11, "5 eV": 5.3}, "colour_CIELAB": {"L*": 72, "a*": 0, "b*": 9, "C*": 9}, "sunlight_absorbed_by_an_opaque_piece_percent": 53, "daylight_through_a_10_nm_film_percent": 47, "width_of_hyperbolic_range_eV": 1.64, "absorption_of_a_small_sphere_in_water_um2_per_um3": {"400 to 700 nm": 22, "700 to 1350 nm": 4.6}, "mean_interband_ε2_from_800_to_2500_nm": 14}, "structure": {"cell": {"a": 4.831, "b": 3.502, "c": 19.567}, "sites": [["Ca", "2a", 0, 0, 0], ["Ca", "2a", 0, 0, 0.1661], ["Ca", "2b", 0.5, 0, 0.3977], ["Ca", "2b", 0.5, 0, 0.5647], ["In", "2a", 0, 0, 0.8187], ["Ge", "2b", 0.5, 0, 0.7406], ["N", "2a", 0, 0, 0.5846], ["N", "2b", 0.5, 0, 0.9782]], "relaxed_in": "r²SCAN", "starting_structure": "a calculated one from the Open Quantum Materials Database"}, "ground_state": {"method": "r²SCAN", "program": "dft", "energy_above_hull_meV_per_atom": 60, "magnetic_order": "none"}, "notes_on_the_results": {"notes": ["The free electrons' plasma energy is 2.99 eV (2.2 along a, 4.7 along b and 0.4 along c). The plasmon is given for light polarised along b, where the crystal conducts best. That polarisation's ε₁ first rises through zero at 2.59 eV, but with an ε₂ of 2.6 that is too damped to count as a plasmon. With such a loss a zero counts only if its width is under a fifth of its energy, and this one's width is 1.06 eV. The lowest zero that is sharp, or has little loss, is the plasmon at 11.10 eV. By axis, the lowest plasmons are: 7.26 eV (a zero at 0.48 eV is too damped) along a, none under 8 eV (a zero at 2.59 eV is too damped) along b and none under 8 eV (a zero at 3.89 eV is too damped) along c.", "Up to 8 eV, the mean ε₂ of the transitions between bands has local peaks of 40 at 0.6 eV and 11 at 2.9 eV. For light polarised along b, the ε₂ of the transitions between bands is already over 1 at 0.3 eV, the lowest energy that is looked at, so no onset is given. A clear window, in which it stays under 1 just above the plasmon, is looked for only where the plasmon lies under 5 eV.", "At 633 nm, by axis, ε is 11 + 14i along a, −5.6 + 3.2i along b and 8.2 + 4.0i along c. Depending on the polarisation, it reflects 42% along a, 71% along b and 26% along c, a contrast of 44 points by the unrounded values.", "Between 0.5 and 5 eV, a small sphere of it in water absorbs with its most prominent peak at 2.21 eV, where its cross-section for each volume is 36 μm² per μm³ and ε is −3.2 + 2.4i for the polarisation that absorbs most. By 5 eV that cross-section has risen further, to 86. The sphere's plasmon needs ε₁ near −3.5 and a small ε₂.", "From 0.66 eV to 2.30 eV the crystal is hyperbolic: ε₁ is negative for one polarisation and positive for another, and in both larger in size than ε₂. The loss matters least at 1.07 eV, where ε is 14 + 6.6i along a, −31 + 15i along b and 12 + 8.1i along c. Its lower end is set by the negative ε₁, and just beyond it ε is −79 + 80i along b. Its upper end is set by the negative ε₁, and just beyond it ε is −2.3 + 2.3i along b."]}, "run_times": {"this_property": ["r²SCAN single point with independent-particle optics (8 atoms, 384 k-points, 192-point k-mesh for the optics, 108 bands, k·p interpolation between the k-points): 1.7 min on 4 vCPUs (AMD EPYC)."]}}